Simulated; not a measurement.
{"formula": "BaCO3", "space_group": "R3m", "property": "Seebeck coefficient against doping and temperature", "of": {"carriers": "electrons"}, "method": {"name": "Boltzmann equation at a constant relaxation time, on HSE06's bands with spin–orbit coupling, as our own script fitted them to its levels and r²SCAN's", "program": "The DFT code and BoltzTraP2 26.3.1", "known_error": "In our only tests with gaps over 1 eV in r²SCAN, on three oxides and TiCoSb, whose gaps reach 2.2 eV, it fell short of all 14 measured coefficients, typically by a third."}, "notes": ["BoltzTraP2 interpolated the bands from 117 k-points that symmetry leaves distinct, and misses further points near the edges by about 1 meV.", "Each mass is that of one parabolic band with as many electrons and the same conductivity or Seebeck coefficient.", "The values without an axis are for grains of all orientations side by side.", "While one sign of carrier conducts, the coefficient depends on how the relaxation time changes with energy, and not on its length. The second set of values has scattering in proportion to the density of states, which in doped crystals missed measurements by more, nearly always falling short, and sometimes had the wrong sign.", "Doping only moves the Fermi level in the static crystal's bands, which is crude at 10²¹ per cm³. Phonon drag and polarons are left out, and whether the crystal can be so doped or so heated isn't calculated.", "The remaining notes are on the crystal's structure and ground state.", "A real form can lie above another if it is made at high pressure or temperature. DFT can also misrank two forms, as r²SCAN puts rutile above anatase, and hcp Co above bcc.", "The gap in r²SCAN is typically 20 to 30% too narrow, by our tests."], "caution": "Some of these results are doubtful; see the notes after them.", "values": {"net_doping_per_cm3": [1e+18, 1e+19, 1e+20, 1e+21], "seebeck_coefficient_microvolt_per_K": {"300 K": [-546, -349, -164, -40], "600 K": [-633, -436, -242, -87], "900 K": [-692, -494, -300, -134]}, "seebeck_coefficient_with_scattering_by_density_of_states_microvolt_per_K": {"300 K": [-491, -296, -120, -4], "600 K": [-579, -381, -189, -28], "900 K": [-629, -431, -235, -60]}, "seebeck_coefficient_by_axis_microvolt_per_K": {"a": {"300 K": [-549, -352, -166, -36], "600 K": [-632, -434, -240, -80], "900 K": [-687, -489, -294, -125]}, "c": {"300 K": [-538, -341, -157, -53], "600 K": [-637, -440, -249, -107], "900 K": [-708, -510, -317, -156]}}, "conductivity_over_relaxation_time_1e18_per_ohm_m_s": {"300 K": [0.027, 0.26, 2.5, 17], "600 K": [0.022, 0.22, 2.1, 16], "900 K": [0.018, 0.18, 1.8, 14]}, "conductivity_over_relaxation_time_by_axis_1e18_per_ohm_m_s": {"a": {"300 K": [0.03, 0.3, 2.9, 19], "600 K": [0.026, 0.26, 2.5, 18], "900 K": [0.021, 0.21, 2.0, 16]}, "c": {"300 K": [0.019, 0.19, 1.7, 12], "600 K": [0.015, 0.15, 1.5, 12], "900 K": [0.013, 0.13, 1.3, 12]}}, "fermi_level_above_the_conduction_band_bottom_eV": {"300 K": [-0.1, -0.04, 0.04, 0.2], "600 K": [-0.26, -0.14, -0.01, 0.18], "900 K": [-0.45, -0.27, -0.08, 0.15]}, "conductivity_mass_in_electron_masses": {"300 K": [1.1, 1.1, 1.1, 1.6], "600 K": [1.3, 1.3, 1.3, 1.8], "900 K": [1.5, 1.5, 1.6, 2.0]}, "seebeck_mass_in_electron_masses": {"300 K": [1.5, 1.5, 1.5, 1.3], "600 K": [1.5, 1.5, 1.5, 1.5], "900 K": [1.6, 1.6, 1.6, 1.7]}, "highest_power_factor_over_relaxation_time_1e10_W_per_m_K2_s": {"300 K": 6.8, "600 K": 15, "900 K": 25}, "doping_at_that_power_factor_per_cm3": {"300 K": 1e+20, "600 K": 3e+20, "900 K": 1e+21}, "seebeck_coefficient_at_that_power_factor_microvolt_per_K": {"300 K": -150, "600 K": -160, "900 K": -134}, "gap_of_these_bands_eV": 6.42}, "structure": {"cell": {"a": 5.359, "c": 9.034}, "sites": [["Ba", "3a", 0, 0, 0], ["C", "3a", 0, 0, 0.4413], ["O", "9b", 0.1388, 0.8612, 0.4384]], "relaxed_in": "r²SCAN", "starting_structure": "a calculated one from the Materials Project"}, "ground_state": {"method": "r²SCAN", "program": "dft", "energy_above_hull_meV_per_atom": 21, "magnetic_order": "none"}, "notes_on_the_results": {"notes": ["The bands are r²SCAN's, corrected by a fit to HSE06's own levels at 62 k-points. Near the edges the fit misses a point that is left out of it by about 1 meV, on average.", "The bands have a gap of 6.42 eV, against a gap of 5.21 eV in r²SCAN with spin–orbit coupling.", "Within 0.3 eV of their bottom, the conduction bands have minima at a point near k = (0, 0, 0.28) (2 valleys). Here k is in the reciprocal axes of the conventional cell. Valleys with a barrier of under 15 meV between them count as one.", "The highest power factor is sought among the dopings of 10¹⁷ to 10²¹ per cm³ that give the coefficient the carriers' own sign, and leave the Fermi level within 0.5 eV of the gap. At 900 K it is still rising at one of those limits.", "The remaining notes are on the crystal's structure and ground state.", "The crystal lies 21 meV per atom above another structure of this formula, a measured one (COD 9013804) in space group Pnma."]}, "run_times": {"this_property": ["r²SCAN+SOC single point with band energies, 2 runs (5 atoms, 175 k-points): 11 s (bands at 14 k-points) and 20 s (bands at 58 k-points) on 4 vCPUs (AMD EPYC).", "r²SCAN+SOC single point with band energies (5 atoms, 175 k-points, bands at 99 k-points): 11 s on 16 vCPUs (AMD EPYC).", "Gaussian-process model of a hybrid's correction to the bands, 3 runs: 1 to 2 s each on 4 vCPUs (AMD EPYC), summing to 5 s.", "HSE06+SOC single point with band energies, 2 runs (5 atoms, 72 k-points, light settings): 39 s (bands at 20 k-points) and 48 s (bands at 28 k-points) on 16 vCPUs (AMD EPYC).", "BoltzTraP2, band interpolation and Boltzmann transport (5 atoms, 10 bands, 117 irreducible k-points): 8 s on 4 vCPUs (AMD EPYC).", "BoltzTraP2, band interpolation and search for valleys (5 atoms, 10 bands, 117 irreducible k-points): 3 s on 4 vCPUs (AMD EPYC).", "Together these used 29 vCPU-minutes."]}}